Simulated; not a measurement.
{"formula": "TiP3O9", "space_group": "Cc", "property": "Bader charges", "method": {"name": "r²SCAN+U (U = 1.4 eV on Ti), with Bader's analysis of the density", "program": "our DFT code", "known_error": "In our tests on over 100 crystals, our DFT code's and VASP's mean charges of an element differed by 0.01 e in the median, and by about 0.3 e at most, in perchlorates, where our DFT code's match a calculation with all the electrons."}, "notes": ["Sites are numbered by element in the order of the structure's list, and are given only where an element's atoms differ by 0.05 e or more.", "A Bader charge is not an oxidation state: in a salt it's usually smaller, and in an alloy it also counts how the atoms share the space.", "Our own script averages the atoms' charges, and gives any maximum of the density on a bond between two like atoms of a non-metal or metalloid to those atoms.", "The remaining notes are on the crystal's structure and ground state.", "r²SCAN+U can choose the wrong magnetic order, or give one to a crystal that really has none.", "A U can give moments to a compound with one d electron that really has none, as it does the metal SrVO₃, and VO₂, whose ions really pair."], "caution": "The crystal's structure or ground state is in some doubt; see the notes after the results.", "values": {"mean_charges_e": {"Ti": 2.21, "P": 3.91, "O": -1.55}, "charges_of_unlike_sites_e": {"O1": -1.51, "O2": -1.52, "O3": -1.51, "O4": -1.52, "O5": -1.52, "O6": -1.52, "O7": -1.53, "O8": -1.52, "O9": -1.52, "O10": -1.61, "O11": -1.61, "O12": -1.6, "O13": -1.6, "O14": -1.61, "O15": -1.6, "O16": -1.6, "O17": -1.6, "O18": -1.61, "O19": -1.52, "O20": -1.51, "O21": -1.52, "O22": -1.52, "O23": -1.53, "O24": -1.52, "O25": -1.51, "O26": -1.52, "O27": -1.52}, "mean_basin_volumes_Å3": {"Ti": 8.2, "P": 2.8, "O": 16.3}}, "structure": {"cell": {"a": 13.373, "b": 19.452, "c": 9.581, "beta": 127.24}, "sites": [["Ti", "4a", 0, 0.0794, 0], ["Ti", "4a", 0.0022, 0.4113, 0.0009], ["Ti", "4a", 0.4799, 0.2551, 0.9629], ["P", "4a", 0.1298, 0.1974, 0.3011], ["P", "4a", 0.1307, 0.1368, 0.8105], ["P", "4a", 0.1486, 0.4723, 0.8403], ["P", "4a", 0.2232, 0.3571, 0.7055], ["P", "4a", 0.2536, 0.3112, 0.2551], ["P", "4a", 0.2638, 0.0224, 0.7731], ["P", "4a", 0.3416, 0.1361, 0.6464], ["P", "4a", 0.3492, 0.1975, 0.1489], ["P", "4a", 0.3612, 0.468, 0.6774], ["O", "4a", 0.0205, 0.219, 0.2947], ["O", "4a", 0.0349, 0.1062, 0.8243], ["O", "4a", 0.0536, 0.4626, 0.8734], ["O", "4a", 0.0856, 0.1696, 0.6413], ["O", "4a", 0.101, 0.165, 0.1395], ["O", "4a", 0.1254, 0.311, 0.5643], ["O", "4a", 0.1285, 0.4705, 0.2236], ["O", "4a", 0.133, 0.3337, 0.0888], ["O", "4a", 0.148, 0.0141, 0.1291], ["O", "4a", 0.1588, 0.4011, 0.7701], ["O", "4a", 0.2118, 0.1455, 0.4594], ["O", "4a", 0.2147, 0.1907, 0.9633], ["O", "4a", 0.2265, 0.2594, 0.3583], ["O", "4a", 0.2328, 0.08, 0.8589], ["O", "4a", 0.2562, 0.4101, 0.6121], ["O", "4a", 0.2836, 0.4767, 0.0248], ["O", "4a", 0.3208, 0.0615, 0.6903], ["O", "4a", 0.3322, 0.2688, 0.2119], ["O", "4a", 0.3395, 0.3254, 0.861], ["O", "4a", 0.3413, 0.3646, 0.3828], ["O", "4a", 0.3554, 0.1862, 0.7742], ["O", "4a", 0.3671, 0.0175, 0.4247], ["O", "4a", 0.37, 0.1416, 0.2698], ["O", "4a", 0.3949, 0.4971, 0.8446], ["O", "4a", 0.4456, 0.1337, 0.6301], ["O", "4a", 0.4479, 0.2091, 0.125], ["O", "4a", 0.4664, 0.4418, 0.6792]], "relaxed_in": "r²SCAN+U (U = 1.4 eV on Ti)", "starting_structure": "a measured one from the Crystallography Open Database"}, "ground_state": {"method": "r²SCAN+U", "program": "our DFT code", "energy_above_hull_meV_per_atom": 0, "magnetic_order": "ferromagnetic", "kind_of_order_is_decided_in_this_method": false}, "notes_on_the_results": {"notes": ["The remaining notes are on the crystal's structure and ground state.", "The magnetic order is undecided, since the lowest states are too close to rank with confidence.", "The gap depends on the order: in r²SCAN+U and on the same k-points, another state, with opposed spins and no net moment, has a gap that is 0.05 eV wider."]}, "run_times": {"this_property": ["Our DFT code, r²SCAN+U single point with Bader charges (78 atoms, 40 k-points, spin-polarised): 9.2 min on 16 vCPUs (AMD EPYC)."]}}